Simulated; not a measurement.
{"material": "amorphous In₀.₆Ga₀.₄O₁.₅ on GaN", "family": "amorphous insulators on GaN and silicon carbide", "design": {"channel": "GaN", "host": "In", "guest": "Ga", "share": 0.4, "nitrogen": 0}, "what": "one cell of amorphous In₀.₆Ga₀.₄O₁.₅", "formula": "Ga19In29O72", "method": "Quenched from the melt with the learned potential PET-MAD, which also gave the vibrations, and relaxed with its cell in r²SCAN (our DFT code). The gap with vibrations is from one snapshot, so its difference from the gap at rest is noisy. A gap is at Γ. It passes over one filled level for every 20 anions, and up to as many empty ones that are spread over fewer than ten atoms. The optical permittivity is from r²SCAN in VASP.", "check_against_measurements": {"summary": "Barriers for holes were compared with 18 photoemission values from three groups, mostly of simple oxides on GaN. A change of insulator within one group's values was 0.63 eV off, against 1.03 eV for predicting no change, but among the metal oxides alone it was hardly better than predicting no change. Barriers for electrons failed the same check (1.6 eV off, no better than no change), and oxynitrides, the interface's own dipole and the other properties are unchecked.", "properties": {"barrier for holes": {"bar": "missed, with an error in a change of 0.63 eV, where 0.5 was allowed and predicting no change gives 1.03", "least_change_taken_as_resolved": "0.65 eV"}}, "failed": {"barrier for electrons": "an error in a change of 1.63 eV, against a bar of 0.50 and 1.60 for predicting no change"}}, "known_limit": "Against 12 measured cases on GaN and SiC, ten of this method's conduction edges were within about 0.8 eV, as often high as low. MgO's was about 3 eV too low, and that of an oxide of Al and Ti 1.5 eV too high. So a change in the barrier for electrons between insulators was no better than predicting none.", "caveats": ["By our own rule, a cell is partly crystallised if its cations' strongest Bragg peak is over half a perfect crystal's. Glassy ones have 0.15 to 0.4 of it, and some lie between.", "The hybrid's gaps of these glasses can miss those of real films by about 2 eV either way. Silica's is 9.9 eV against a measured 8.9 (Afanas'ev and Stesmans, 2000), and MgO's barriers on GaN are 2.3 eV for holes and 0.1 for electrons, against a measured 1.2 and 2.8 (Supardan and colleagues, 2019)."], "quench_ps": 13.8, "partly_crystallised": false, "density_g_cm3": 6.068, "optical_permittivity_zz": 4.023, "gap_ev": {"r2scan": 1.663, "hse06": 2.659, "dielectric_dependent_pbe0": 3.369, "dielectric_dependent_pbe0_with_vibrations": 3.001}, "cations": {"Ga": {"anions_around": 4.368, "median_bond_angstrom": 1.866}, "In": {"anions_around": 5.448, "median_bond_angstrom": 2.149}}, "largest_force_left_ev_angstrom": 0.03, "structure_from_learned_potential": {"lattice_angstrom": [[11.668, 0.0, 0.0], [0.0, 11.668, 0.0], [0.0, 0.0, 11.668]], "sites_fractional": [["O", 0.0326, 0.3656, 0.322], ["O", 0.0942, 0.5923, 0.7418], ["O", 0.0397, 0.7713, 0.9746], ["O", 0.7573, 0.4951, 0.1735], ["O", 0.185, 0.9794, 0.0697], ["O", 0.5613, 0.0485, 0.664], ["O", 0.0713, 0.5466, 0.1399], ["In", 0.3923, 0.4833, 0.0415], ["In", 0.0784, 0.9404, 0.9287], ["O", 0.5691, 0.8552, 0.8221], ["O", 0.4156, 0.6369, 0.4727], ["O", 0.6665, 0.9888, 0.4678], ["O", 0.6869, 0.4059, 0.8693], ["O", 0.523, 0.2417, 0.5174], ["In", 0.0357, 0.7568, 0.3963], ["O", 0.1383, 0.1628, 0.9334], ["In", 0.5998, 0.6033, 0.4974], ["Ga", 0.4728, 0.184, 0.6535], ["In", 0.9328, 0.3035, 0.4647], ["In", 0.7142, 0.8584, 0.3557], ["O", 0.7876, 0.886, 0.9658], ["In", 0.211, 0.9237, 0.2448], ["In", 0.6678, 0.3513, 0.5196], ["Ga", 0.0683, 0.7243, 0.6676], ["In", 0.5664, 0.1995, 0.109], ["In", 0.4852, 0.0503, 0.3368], ["Ga", 0.7243, 0.2661, 0.795], ["O", 0.8863, 0.3007, 0.8521], ["O", 0.3698, 0.8124, 0.0218], ["Ga", 0.0108, 0.9928, 0.6736], ["Ga", 0.0503, 0.517, 0.2953], ["Ga", 0.1881, 0.2008, 0.6125], ["O", 0.251, 0.3683, 0.0817], ["O", 0.5284, 0.8629, 0.3488], ["In", 0.9149, 0.9053, 0.1762], ["In", 0.3156, 0.5867, 0.331], ["Ga", 0.1067, 0.4234, 0.0434], ["O", 0.9664, 0.0603, 0.8138], ["O", 0.9175, 0.0277, 0.555], ["O", 0.3771, 0.0493, 0.8604], ["In", 0.5074, 0.4446, 0.7855], ["O", 0.7811, 0.2504, 0.3991], ["Ga", 0.3109, 0.2539, 0.1711], ["O", 0.379, 0.9693, 0.2113], ["O", 0.7179, 0.1196, 0.8643], ["Ga", 0.8874, 0.5629, 0.5379], ["O", 0.2808, 0.7472, 0.2376], ["O", 0.9924, 0.4418, 0.5507], ["O", 0.051, 0.8603, 0.7501], ["In", 0.2545, 0.9282, 0.5505], ["In", 0.5019, 0.7358, 0.932], ["O", 0.871, 0.5344, 0.9478], ["Ga", 0.3394, 0.6864, 0.6039], ["Ga", 0.8248, 0.0049, 0.8706], ["O", 0.9021, 0.8839, 0.366], ["O", 0.5504, 0.2562, 0.7752], ["O", 0.282, 0.4063, 0.3119], ["O", 0.1573, 0.0456, 0.6405], ["In", 0.5539, 0.0349, 0.8433], ["O", 0.5108, 0.564, 0.926], ["O", 0.5656, 0.0259, 0.029], ["Ga", 0.7771, 0.166, 0.2599], ["In", 0.3087, 0.2189, 0.882], ["O", 0.7436, 0.9521, 0.2025], ["O", 0.3242, 0.2149, 0.6981], ["O", 0.4155, 0.212, 0.2801], ["O", 0.7378, 0.6898, 0.8396], ["In", 0.1603, 0.7038, 0.0945], ["Ga", 0.9863, 0.0321, 0.4082], ["O", 0.2547, 0.5924, 0.9933], ["O", 0.7835, 0.9325, 0.7279], ["O", 0.0571, 0.1755, 0.4517], ["O", 0.953, 0.0196, 0.0377], ["O", 0.5946, 0.7753, 0.087], ["In", 0.5909, 0.4834, 0.2256], ["O", 0.3579, 0.3927, 0.873], ["O", 0.5502, 0.4433, 0.3927], ["Ga", 0.6695, 0.9114, 0.0716], ["O", 0.7576, 0.5032, 0.4748], ["In", 0.9974, 0.4353, 0.7372], ["O", 0.5905, 0.4784, 0.6348], ["O", 0.6391, 0.7607, 0.5909], ["In", 0.8684, 0.7121, 0.975], ["O", 0.363, 0.5843, 0.7185], ["O", 0.992, 0.3178, 0.078], ["O", 0.6834, 0.6801, 0.3393], ["In", 0.4534, 0.7848, 0.1989], ["O", 0.1808, 0.1777, 0.2319], ["In", 0.3648, 0.9925, 0.0294], ["O", 0.3868, 0.8346, 0.6339], ["O", 0.1276, 0.9372, 0.4074], ["Ga", 0.8045, 0.6241, 0.2512], ["O", 0.5181, 0.3717, 0.1095], ["In", 0.0483, 0.1519, 0.1123], ["O", 0.955, 0.7073, 0.557], ["O", 0.8502, 0.5262, 0.6966], ["O", 0.7627, 0.2422, 0.6391], ["O", 0.1912, 0.7537, 0.568], ["O", 0.1461, 0.611, 0.3769], ["O", 0.2516, 0.2706, 0.4874], ["O", 0.4463, 0.5893, 0.197], ["In", 0.2365, 0.5294, 0.828], ["Ga", 0.1582, 0.2763, 0.3597], ["In", 0.4085, 0.3292, 0.4148], ["Ga", 0.6925, 0.8008, 0.736], ["O", 0.0712, 0.2656, 0.6992], ["Ga", 0.0216, 0.2177, 0.8433], ["O", 0.9264, 0.6039, 0.3492], ["O", 0.8457, 0.7358, 0.1485], ["In", 0.524, 0.9017, 0.5465], ["O", 0.7499, 0.2406, 0.1165], ["O", 0.0678, 0.815, 0.2152], ["O", 0.386, 0.1793, 0.0497], ["In", 0.7446, 0.0658, 0.6032], ["Ga", 0.7658, 0.5351, 0.8247], ["O", 0.6227, 0.1324, 0.2643], ["O", 0.3921, 0.0214, 0.4857], ["In", 0.8263, 0.3809, 0.0344], ["O", 0.1068, 0.4098, 0.884], ["O", 0.9279, 0.096, 0.2644]]}, "structure_after_r2scan": {"lattice_angstrom": [[12.02, -0.199, 0.029], [-0.199, 11.201, -0.187], [0.029, -0.187, 11.808]], "sites_fractional": [["O", 0.0378, 0.3537, 0.3086], ["O", 0.0996, 0.5846, 0.7392], ["O", 0.0223, 0.787, 0.9837], ["O", 0.7551, 0.4889, 0.1766], ["O", 0.2044, 0.9194, 0.0589], ["O", 0.5674, 0.04, 0.6533], ["O", 0.0689, 0.5554, 0.1386], ["In", 0.3901, 0.484, 0.0366], ["In", 0.0809, 0.9632, 0.9409], ["O", 0.5793, 0.8628, 0.8255], ["O", 0.4089, 0.6234, 0.4693], ["O", 0.6751, 0.985, 0.4619], ["O", 0.6798, 0.399, 0.8395], ["O", 0.5148, 0.2319, 0.503], ["In", 0.0369, 0.7575, 0.3976], ["O", 0.1541, 0.1429, 0.9148], ["In", 0.5915, 0.5965, 0.498], ["Ga", 0.4579, 0.1604, 0.6309], ["In", 0.9284, 0.2884, 0.4466], ["In", 0.7093, 0.8596, 0.3388], ["O", 0.797, 0.9059, 0.9759], ["In", 0.2108, 0.9359, 0.2475], ["In", 0.6631, 0.3432, 0.5141], ["Ga", 0.0707, 0.7211, 0.6691], ["In", 0.561, 0.2063, 0.1098], ["In", 0.4738, 0.0675, 0.3442], ["Ga", 0.7566, 0.2691, 0.7874], ["O", 0.8973, 0.309, 0.8482], ["O", 0.3991, 0.7965, 0.0228], ["Ga", 0.0069, 0.9922, 0.6861], ["Ga", 0.0477, 0.5168, 0.2873], ["Ga", 0.1794, 0.201, 0.6068], ["O", 0.2516, 0.3702, 0.0925], ["O", 0.5261, 0.8674, 0.3457], ["In", 0.9257, 0.9067, 0.1843], ["In", 0.3057, 0.5969, 0.3251], ["Ga", 0.1236, 0.4391, 0.0384], ["O", 0.9624, 0.0641, 0.8279], ["O", 0.9208, 0.0358, 0.5669], ["O", 0.38, 0.0244, 0.8573], ["In", 0.5032, 0.4276, 0.781], ["O", 0.7697, 0.2559, 0.3936], ["Ga", 0.3063, 0.2447, 0.1684], ["O", 0.3771, 0.9786, 0.2124], ["O", 0.7198, 0.1237, 0.8484], ["Ga", 0.882, 0.5627, 0.5433], ["O", 0.2797, 0.7527, 0.2345], ["O", 0.9769, 0.4341, 0.543], ["O", 0.0469, 0.8568, 0.756], ["In", 0.2563, 0.9269, 0.5613], ["In", 0.538, 0.7347, 0.9396], ["O", 0.8543, 0.5371, 0.9543], ["Ga", 0.3362, 0.6767, 0.6014], ["Ga", 0.8198, 0.0056, 0.8591], ["O", 0.9041, 0.8857, 0.368], ["O", 0.5102, 0.2313, 0.7755], ["O", 0.277, 0.4113, 0.318], ["O", 0.1465, 0.0394, 0.6367], ["In", 0.5512, 0.0496, 0.8339], ["O", 0.507, 0.5579, 0.92], ["O", 0.5721, 0.0371, 0.0217], ["Ga", 0.7627, 0.1528, 0.2618], ["In", 0.3214, 0.1994, 0.8648], ["O", 0.7583, 0.9776, 0.2059], ["O", 0.3152, 0.1893, 0.6838], ["O", 0.4102, 0.2275, 0.2794], ["O", 0.7244, 0.6906, 0.8451], ["In", 0.1575, 0.7234, 0.085], ["Ga", 0.9921, 0.0281, 0.4248], ["O", 0.2358, 0.581, 0.9924], ["O", 0.7896, 0.9222, 0.7218], ["O", 0.069, 0.1823, 0.4621], ["O", 0.989, 0.0361, 0.0799], ["O", 0.6106, 0.791, 0.1004], ["In", 0.5887, 0.4991, 0.2224], ["O", 0.3517, 0.3863, 0.872], ["O", 0.5553, 0.4428, 0.3843], ["Ga", 0.6778, 0.9368, 0.0749], ["O", 0.7491, 0.5113, 0.4886], ["In", 0.9962, 0.4301, 0.7257], ["O", 0.5668, 0.4613, 0.6226], ["O", 0.6321, 0.7556, 0.591], ["In", 0.8601, 0.7223, 0.9805], ["O", 0.358, 0.5701, 0.7093], ["O", 0.9994, 0.3246, 0.063], ["O", 0.6797, 0.6735, 0.3311], ["In", 0.4523, 0.7901, 0.1952], ["O", 0.1829, 0.1679, 0.243], ["In", 0.3708, 0.9789, 0.0251], ["O", 0.3914, 0.831, 0.6247], ["O", 0.1311, 0.938, 0.4148], ["Ga", 0.808, 0.6222, 0.2546], ["O", 0.5246, 0.3813, 0.0982], ["In", 0.0233, 0.1917, 0.1714], ["O", 0.9622, 0.7076, 0.5566], ["O", 0.86, 0.539, 0.7045], ["O", 0.7615, 0.2428, 0.6322], ["O", 0.1947, 0.7467, 0.5751], ["O", 0.141, 0.6089, 0.3778], ["O", 0.2549, 0.2909, 0.4986], ["O", 0.4422, 0.5922, 0.1942], ["In", 0.2379, 0.5202, 0.8209], ["Ga", 0.17, 0.2882, 0.3693], ["In", 0.4069, 0.348, 0.4213], ["Ga", 0.6858, 0.7969, 0.7329], ["O", 0.0724, 0.2636, 0.7024], ["Ga", 0.042, 0.2341, 0.8584], ["O", 0.9251, 0.5968, 0.3462], ["O", 0.8394, 0.742, 0.1556], ["In", 0.5255, 0.8955, 0.5341], ["O", 0.7562, 0.2311, 0.1186], ["O", 0.0705, 0.8163, 0.2239], ["O", 0.3822, 0.1731, 0.0473], ["In", 0.7475, 0.0568, 0.6025], ["Ga", 0.7666, 0.5341, 0.8244], ["O", 0.6091, 0.1325, 0.2592], ["O", 0.3922, 0.028, 0.4961], ["In", 0.8341, 0.381, 0.0465], ["O", 0.1075, 0.3993, 0.8835], ["O", 0.9215, 0.1194, 0.3015]]}, "run_times": ["r²SCAN and HSE06 on the channel's crystal in our DFT code (4 atoms): 11 s on 16 vCPUs (Intel Xeon).", "melt, quench and vibrations of the glass with PET-MAD, 6 runs (120 atoms): 2,836 to 3,031 s each on 4 vCPUs (AMD EPYC).", "r²SCAN relaxation of the glass in our DFT code, 6 runs (120 atoms): 208 to 765 s each on 16 vCPUs (Intel Xeon).", "levels of the glass in our DFT code, once with HSE06 and twice with dielectric-dependent PBE0, 6 runs (120 atoms): 506 to 1,258 s each on 16 vCPUs (Intel Xeon).", "melt and quench of the insulator on the channel with PET-MAD, 10 runs (302 atoms): 1,080 to 1,969 s each on 16 vCPUs (AMD EPYC).", "r²SCAN relaxation of the stack in our DFT code, 10 runs (392 atoms): 511 to 1,556 s each on 16 vCPUs (Intel Xeon)."]}